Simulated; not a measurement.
{"formula": "LuB6O9(OH)3", "space_group": "R3c", "property": "refractive index and optical absorption", "method": {"name": "r²SCAN by independent particles, moved to HSE06's gap, without excitons, local fields, phonons or spin–orbit coupling", "program": "dft", "known_error": "In our tests on 54 crystals with direct gaps over 1.2 eV, it missed the refractive index measured below the gap by 3% on average, while Abbe numbers were about a quarter too high, and absorption near the edge was often only half the measured."}, "notes": ["r²SCAN puts lutetium's filled 4f level too high, so it may form the valence top here or mix into it, where a real crystal's doesn't.", "The onsets share the error of HSE06's gap. In our tests on 19 crystals other than halides to which it gave over 6 eV, HSE06 missed the measured gap, mostly an edge of absorption, by 0.65 eV on average, and was usually too narrow.", "The remaining notes are on the crystal's structure and ground state.", "The gap in r²SCAN is typically 20 to 30% too narrow, by our tests."], "values": {"refractive_index_at_long_wavelengths": 1.6, "electronic_permittivity": 2.55, "refractive_index_at_589_nm": 1.61, "refractive_index_at_589_nm_by_polarisation": {"across c": 1.6, "along c": 1.63}, "birefringence_at_long_wavelengths": 0.028, "birefringence_at_589_nm": 0.029, "abbe_number": 87, "onset_of_direct_absorption_at_1_per_μm_eV": 8.45, "onset_above_band_gap_eV": 0.53, "onset_of_direct_absorption_at_10_per_μm_eV": 8.95, "direct_absorption_at_589_nm_per_μm": 0, "efficiency_of_an_ideal_solar_cell_0.5_μm_thick_by_direct_absorption_percent": 0.0}, "structure": {"cell": {"a": 8.379, "c": 20.381}, "sites": [["Lu", "6a", 0, 0, 0.0004], ["H", "18b", 0.0983, 0.5413, 0.0531], ["B", "18b", 0.0074, 0.2967, 0.5826], ["B", "18b", 0.1006, 0.4207, 0.8], ["O", "18b", 0.0555, 0.2268, 0.9258], ["O", "18b", 0.0856, 0.2218, 0.0814], ["O", "18b", 0.0879, 0.3462, 0.1837], ["O", "18b", 0.1329, 0.3344, 0.3004]], "relaxed_in": "r²SCAN", "starting_structure": "a guess, made by putting other elements into another crystal's structure, and relaxing or resizing it with learned potentials"}, "ground_state": {"method": "r²SCAN", "program": "dft", "energy_above_hull_meV_per_atom": 0, "magnetic_order": "none"}, "notes_on_the_results": {"notes": ["Every transition is moved up by 1.22 eV, which makes the least direct gap 7.94 eV, as in HSE06. That is also its band gap, to within 0.02 eV.", "The transition across r²SCAN's least direct gap, at Γ, is forbidden or nearly so: its Kane energy 2|p|²/m is under 0.01 eV. The first transition at that point whose mean Kane energy is 1 eV or more lies 0.74 eV higher.", "Direct absorption that is under 1 per μm, but can still matter in a thick piece, begins at the least direct gap of 7.94 eV.", "Some polarisation reaches 1 per μm at 8.41 eV, and at 8.65 eV all of them do, a spread of 0.24 eV. By axis, it is first reached at 8.41 eV across c and 8.65 eV along c.", "Up to 15 eV, the mean ε₂, smoothed by 0.1 eV, has peaks of 3.2 at 10.5 eV and 2.9 at 11.6 eV."]}, "run_times": {"this_property": ["HSE06 single point with band energies (44 atoms, 16 k-points, bands at 3 k-points): 94 s on 16 vCPUs (Intel Xeon).", "r²SCAN single point with independent-particle optics (44 atoms, 50 k-points, 243 bands, k·p interpolation between the k-points): 3.2 min on 4 vCPUs (Intel Xeon).", "r²SCAN single point with independent-particle optics (44 atoms, 50 k-points, 1 k-point for the optics, 91 empty bands): 81 s on 4 vCPUs (Intel Xeon).", "Together these used 43 vCPU-minutes."]}}